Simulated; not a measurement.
{"formula": "C26H34Ag2N10O6", "space_group": "P-1", "property": "electric field gradients and quadrupole couplings", "method": {"name": "r²SCAN+rVV10", "program": "dft", "known_error": "In our tests on 74 crystals, 83 quadrupole couplings of various elements lay typically 10% from the measured ones, and within 25% four times in five, though small ones can be far off."}, "notes": ["The gradients are for atoms at rest. Vzz is the tensor's principal value of largest size. A coupling is the size of eQVzz/h, for the isotope's tabulated quadrupole moment Q (Stone, IAEA, INDC(NDS)-0833, 2021). A site's number counts its element's sites in the structure's order.", "Our tests had no ²H, and no ¹⁴N in a molecule. Where water or a CH₃, NH₃ or NH₄ group turns, a measured coupling is an average, and can be far smaller.", "The remaining notes are on the crystal's structure and ground state.", "r²SCAN+rVV10 puts Cu's and Ag's filled d levels too high, so such a compound's gap is typically 0.6 to 1.1 eV too narrow, and can close."], "caution": "Some of these results are doubtful; see the notes after them.", "structure": {"cell": {"a": 8.875, "b": 9.365, "c": 9.574, "alpha": 72.39, "beta": 68.6, "gamma": 74.96}, "sites": [["Ag", "2i", 0.1777, 0.4921, 0.4459], ["C", "2i", 0.0188, 0.5806, 0.8064], ["C", "2i", 0.0319, 0.1875, 0.5268], ["C", "2i", 0.0577, 0.5371, 0.1831], ["C", "2i", 0.0714, 0.0271, 0.5042], ["C", "2i", 0.0779, 0.286, 0.1525], ["C", "2i", 0.1999, 0.5631, 0.7533], ["C", "2i", 0.2036, 0.0555, 0.8637], ["C", "2i", 0.2282, 0.5206, 0.1324], ["C", "2i", 0.2479, 0.2704, 0.1012], ["C", "2i", 0.2756, 0.9287, 0.9745], ["C", "2i", 0.3236, 0.3874, 0.0908], ["C", "2i", 0.4306, 0.6622, 0.6804], ["C", "2i", 0.4477, 0.4136, 0.688], ["O", "2i", 0.1128, 0.743, 0.4466], ["O", "2i", 0.1529, 0.2432, 0.5172], ["O", "2i", 0.3208, 0.067, 0.7128], ["N", "2i", 0.2652, 0.6832, 0.7344], ["N", "2i", 0.2831, 0.4278, 0.728], ["N", "2i", 0.4657, 0.7252, 0.3212], ["N", "2i", 0.4718, 0.4717, 0.3409], ["N", "2i", 0.4993, 0.2168, 0.3536], ["H", "2i", 0.0176, 0.3588, 0.7868], ["H", "2i", 0.017, 0.1964, 0.1598], ["H", "2i", 0.0898, 0.0306, 0.8627], ["H", "2i", 0.1186, 0.9503, 0.5966], ["H", "2i", 0.1754, 0.0243, 0.3986], ["H", "2i", 0.1757, 0.1645, 0.8955], ["H", "2i", 0.1955, 0.9216, 0.0935], ["H", "2i", 0.2658, 0.1347, 0.6388], ["H", "2i", 0.2863, 0.6127, 0.124], ["H", "2i", 0.322, 0.167, 0.0679], ["H", "2i", 0.2924, 0.8203, 0.9457], ["H", "2i", 0.3417, 0.7402, 0.3674], ["H", "2i", 0.3949, 0.9475, 0.9678], ["H", "2i", 0.3755, 0.2261, 0.3914], ["H", "2i", 0.4563, 0.3745, 0.0515], ["H", "2i", 0.4287, 0.8836, 0.6666], ["H", "2i", 0.4717, 0.1943, 0.6868]], "relaxed_in": "r²SCAN+rVV10", "starting_structure": "a measured one from the Crystallography Open Database"}, "values": {"sites": {"Ag": {"Vzz_1e21_V_per_m2": 10.7, "asymmetry": 0.46}, "C1": {"Vzz_1e21_V_per_m2": 2.54, "asymmetry": 0.42}, "C2": {"Vzz_1e21_V_per_m2": 4.06, "asymmetry": 0.44}, "C3": {"Vzz_1e21_V_per_m2": 3.36, "asymmetry": 0.06}, "C4": {"Vzz_1e21_V_per_m2": 0.8, "asymmetry": 0.69}, "C5": {"Vzz_1e21_V_per_m2": 3.13, "asymmetry": 0.08}, "C6": {"Vzz_1e21_V_per_m2": 3.5, "asymmetry": 0.37}, "C7": {"Vzz_1e21_V_per_m2": 3.92, "asymmetry": 0.21}, "C8": {"Vzz_1e21_V_per_m2": 3.08, "asymmetry": 0.12}, "C9": {"Vzz_1e21_V_per_m2": 2.93, "asymmetry": 0.16}, "C10": {"Vzz_1e21_V_per_m2": 0.44, "asymmetry": 0.91}, "C11": {"Vzz_1e21_V_per_m2": 3.07, "asymmetry": 0.14}, "C12": {"Vzz_1e21_V_per_m2": 2.86, "asymmetry": 0.16}, "C13": {"Vzz_1e21_V_per_m2": 2.92, "asymmetry": 0.13}, "O1": {"Vzz_1e21_V_per_m2": -11.6, "asymmetry": 0.64, "isotope": "17O", "quadrupole_coupling_size_MHz": 7.21, "highest_NQR_line_MHz": 2.02}, "O2": {"Vzz_1e21_V_per_m2": -11.5, "asymmetry": 0.87, "isotope": "17O", "quadrupole_coupling_size_MHz": 7.1, "highest_NQR_line_MHz": 1.92}, "O3": {"Vzz_1e21_V_per_m2": -15.6, "asymmetry": 0.93, "isotope": "17O", "quadrupole_coupling_size_MHz": 9.67, "highest_NQR_line_MHz": 2.59}, "N1": {"Vzz_1e21_V_per_m2": -6.78, "asymmetry": 0.48, "Vzz_axis": "at 54° to its shortest bond (to C)", "isotope": "14N", "quadrupole_coupling_size_MHz": 3.35, "highest_NQR_line_MHz": 2.92}, "N2": {"Vzz_1e21_V_per_m2": -6.86, "asymmetry": 0.46, "Vzz_axis": "at 55° to its shortest bond (to C)", "isotope": "14N", "quadrupole_coupling_size_MHz": 3.39, "highest_NQR_line_MHz": 2.94}, "N3": {"Vzz_1e21_V_per_m2": -6.92, "asymmetry": 0.37, "Vzz_axis": "at 84° to the line to its nearest atom, an H", "isotope": "14N", "quadrupole_coupling_size_MHz": 3.42, "highest_NQR_line_MHz": 2.88}, "N4": {"Vzz_1e21_V_per_m2": 5.08, "asymmetry": 0.7, "Vzz_axis": "at 32° to its shortest bond (to C)", "isotope": "14N", "quadrupole_coupling_size_MHz": 2.51, "highest_NQR_line_MHz": 2.33}, "N5": {"Vzz_1e21_V_per_m2": -6.81, "asymmetry": 0.39, "Vzz_axis": "at 89° to the line to its nearest atom, an H", "isotope": "14N", "quadrupole_coupling_size_MHz": 3.37, "highest_NQR_line_MHz": 2.85}, "H1": {"Vzz_1e21_V_per_m2": 2.87, "asymmetry": 0.04, "isotope": "2H", "quadrupole_coupling_size_MHz": 0.199, "highest_NQR_line_MHz": 0.151}, "H2": {"Vzz_1e21_V_per_m2": 2.89, "asymmetry": 0.03, "isotope": "2H", "quadrupole_coupling_size_MHz": 0.2, "highest_NQR_line_MHz": 0.151}, "H3": {"Vzz_1e21_V_per_m2": 2.68, "asymmetry": 0.07, "isotope": "2H", "quadrupole_coupling_size_MHz": 0.185, "highest_NQR_line_MHz": 0.142}, "H4": {"Vzz_1e21_V_per_m2": 2.61, "asymmetry": 0.04, "isotope": "2H", "quadrupole_coupling_size_MHz": 0.181, "highest_NQR_line_MHz": 0.137}, "H5": {"Vzz_1e21_V_per_m2": 2.76, "asymmetry": 0.04, "isotope": "2H", "quadrupole_coupling_size_MHz": 0.19, "highest_NQR_line_MHz": 0.145}, "H6": {"Vzz_1e21_V_per_m2": 2.6, "asymmetry": 0.04, "isotope": "2H", "quadrupole_coupling_size_MHz": 0.18, "highest_NQR_line_MHz": 0.137}, "H7": {"Vzz_1e21_V_per_m2": 2.81, "asymmetry": 0.02, "isotope": "2H", "quadrupole_coupling_size_MHz": 0.194, "highest_NQR_line_MHz": 0.147}, "H8": {"Vzz_1e21_V_per_m2": 3.31, "asymmetry": 0.16, "isotope": "2H", "quadrupole_coupling_size_MHz": 0.228, "highest_NQR_line_MHz": 0.18}, "H9": {"Vzz_1e21_V_per_m2": 2.89, "asymmetry": 0.06, "isotope": "2H", "quadrupole_coupling_size_MHz": 0.2, "highest_NQR_line_MHz": 0.153}, "H10": {"Vzz_1e21_V_per_m2": 2.91, "asymmetry": 0.06, "isotope": "2H", "quadrupole_coupling_size_MHz": 0.201, "highest_NQR_line_MHz": 0.154}, "H11": {"Vzz_1e21_V_per_m2": 2.78, "asymmetry": 0.03, "isotope": "2H", "quadrupole_coupling_size_MHz": 0.192, "highest_NQR_line_MHz": 0.145}, "H12": {"Vzz_1e21_V_per_m2": 3.31, "asymmetry": 0.18, "isotope": "2H", "quadrupole_coupling_size_MHz": 0.229, "highest_NQR_line_MHz": 0.182}, "H13": {"Vzz_1e21_V_per_m2": 2.82, "asymmetry": 0.02, "isotope": "2H", "quadrupole_coupling_size_MHz": 0.195, "highest_NQR_line_MHz": 0.147}, "H14": {"Vzz_1e21_V_per_m2": 3.34, "asymmetry": 0.18, "isotope": "2H", "quadrupole_coupling_size_MHz": 0.231, "highest_NQR_line_MHz": 0.184}, "H15": {"Vzz_1e21_V_per_m2": 2.92, "asymmetry": 0.06, "isotope": "2H", "quadrupole_coupling_size_MHz": 0.202, "highest_NQR_line_MHz": 0.154}, "H16": {"Vzz_1e21_V_per_m2": 3.07, "asymmetry": 0.17, "isotope": "2H", "quadrupole_coupling_size_MHz": 0.212, "highest_NQR_line_MHz": 0.168}, "H17": {"Vzz_1e21_V_per_m2": 3.17, "asymmetry": 0.17, "isotope": "2H", "quadrupole_coupling_size_MHz": 0.219, "highest_NQR_line_MHz": 0.174}}}, "ground_state": {"method": "r²SCAN+rVV10", "program": "dft", "energy_above_hull_meV_per_atom": 152, "magnetic_order": "none"}, "notes_on_the_results": {"notes": ["By Löwdin's projections, N2's p orbital along the axis of Vzz holds 1.58 electrons, and the two across it 1.22 each on average; N3's p orbital along the axis of Vzz holds 1.66 electrons, and the two across it 1.29 each on average; N5's p orbital along the axis of Vzz holds 1.65 electrons, and the two across it 1.29 each on average. These counts move charge from anions to cations, so they compare only between sites with like neighbours, and to about 0.03 electron. In our tests such counts followed large changes of a gradient, but not always those of about 10%.", "Where the asymmetry is near 1, Vzz's sign and axis say little.", "The remaining notes are on the crystal's structure and ground state.", "Its volume ends 5% smaller than in the measured structure from which it began. The calculation leaves out thermal and zero-point expansion."]}, "run_times": {"this_property": ["r²SCAN+rVV10 single point with electric field gradients (78 atoms, 64 k-points): 38 s on 16 vCPUs (AMD EPYC).", "r²SCAN+rVV10 single point (78 atoms, 64 k-points): 59 s on 16 vCPUs (AMD EPYC).", "Together these used 26 vCPU-minutes."]}}